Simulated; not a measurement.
{"formula": "CePdGe", "space_group": "Pnma", "property": "band gap", "method": {"name": "HSE06, without phonons or spin–orbit coupling", "program": "dft", "known_error": "In our tests HSE06 closed several narrow gaps, of up to 0.3 eV, and an optical one of 0.75 eV. A zero can also be false where the real crystal has a lower symmetry."}, "notes": ["The remaining notes are on the crystal's structure and ground state.", "r²SCAN leaves the 4f electron of trivalent Ce at the Fermi level, which can make an insulator a metal. A partly filled 4f shell has several states in r²SCAN, and a calculation can end in one that is up to 0.1 eV per atom above the lowest.", "r²SCAN can give a metal moments that are too large, or that the real one lacks, and can choose the wrong order."], "caution": "The crystal's structure or ground state is in some doubt; see the notes after the results.", "structure": {"cell": {"a": 21.934, "b": 4.492, "c": 7.689}, "sites": [["Ce", "4c", 0.0024, 0.25, 0.2224], ["Ce", "4c", 0.1658, 0.25, 0.2908], ["Ce", "4c", 0.3324, 0.25, 0.2144], ["Pd", "4c", 0.0921, 0.25, 0.9235], ["Pd", "4c", 0.2394, 0.25, 0.9204], ["Pd", "4c", 0.4313, 0.25, 0.9166], ["Ge", "4c", 0.0733, 0.25, 0.5918], ["Ge", "4c", 0.2695, 0.25, 0.5878], ["Ge", "4c", 0.3967, 0.25, 0.5866]], "relaxed_in": "r²SCAN", "starting_structure": "a calculated one from the Materials Project"}, "values": {"band_gap_eV": 0.0}, "ground_state": {"method": "r²SCAN", "program": "dft", "energy_above_hull_meV_per_atom": 0, "band_gap_eV": 0.0, "magnetic_order": "antiferromagnetic", "kind_of_order_is_decided_in_this_method": false}, "notes_on_the_results": {"notes": ["The remaining notes are on the crystal's structure and ground state.", "The magnetic order is undecided, since the lowest states are too close to rank with confidence."]}, "run_times": {"this_property": ["HSE06 single point with band energies, with its SCF unconverged (72 atoms, 4 k-points, bands at 3 k-points, spin-polarised): 35 min on 32 vCPUs (Intel Xeon).", "HSE06 single point with band energies, 2 runs (72 atoms, 4 k-points, bands at 3 k-points, spin-polarised): 2.3 to 5.8 h each on 32 vCPUs (Intel Xeon).", "PBEsol+U single point, 2 runs (72 atoms, 4 k-points, spin-polarised): 4.3 to 58 min each on 16 vCPUs (Intel Xeon).", "PBEsol+U search for the lowest filling of the orbitals (72 atoms, 4 k-points, spin-polarised, light settings): 61 min on 16 vCPUs (Intel Xeon).", "Together these used 309 vCPU-hours."]}}